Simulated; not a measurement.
{"material": "amorphous Hf₇₆Ta₁₇Zr₇ oxide", "family": "amorphous high-κ oxides", "design": {"base": "Hf", "second": "Zr", "second_percent": 7, "third": "Ta", "third_percent": 17, "fourth": null, "fourth_percent": 0, "nitrogen": 0}, "nominal_atomic_percent": {"Hf": 24.64, "O": 67.59, "Ta": 5.51, "Zr": 2.27}, "method": "One cell of this glass, which learned potentials quenched from the melt and DFT then relaxed. One cell's values scatter about the glass's. Springs kept the hot anions from pairing. So fast a quench leaves more disorder than a real glass has, and the composition may really crystallise or unmix. VASP then calculated the cells in r²SCAN+rVV10 at one k-point, without spin. A cell counts as relaxed if no force is over 0.15 eV/Å. A learned potential proposes how the ions follow a strain or a field, and directions in which it slides are pinned. That can leave one cell's modulus a fifth too high. The moduli are Voigt's averages, an upper bound. Neighbours are counted within 1.32 times the cation's usual distance to its three nearest anions, and their means are over the cations. The mean bond length averages each kind of bond's median. The formation energy is from the elements' crystals and molecules, whose runs had their own cutoff and k-meshes, with no correction. The electrons' responses are plain r²SCAN's. The spectrum is of independent electrons on a finer mesh, with the empty bands raised by HSE06's shift. Tauc's line is fitted where α is 30,000 to 200,000 per cm, and no gap is given where it ends well below the cells' lowest transitions. The index is at 633 nm, from ε∞ in a finite field, with that spectrum's dispersion.", "check_against_measurements": {"summary": "Against measurements on dense films and bulk glasses of oxides and oxynitrides, this method's mean error, and its root-mean-square error in a change, were: density 1% low and 5% (45 cases); Young's modulus 18% low and 21% (29 cases); index 1% high and 3% (34 cases); dielectric constant κ 3% low and 37% (76 cases); Tauc gap 13% low and 23% (31 cases, and 1 with no value). Over amorphous materials of all sorts, they were 1% high and 2% for 50 bond lengths, and 1% high and 13% for 53 coordination numbers. No formation energy or thermal conductivity was compared.", "properties": {"density": {"bar": "met", "least_change_taken_as_resolved": "12%"}, "Young's modulus": {"bar": "missed, with an error in a change of 21% (23% among films), against a bar of 11% and 64% for predicting no change", "least_change_taken_as_resolved": "26%"}, "refractive index": {"bar": "missed, with an error in a change of 4.1% among films, against a bar of 3.5% and 19% for predicting no change", "least_change_taken_as_resolved": "7%"}, "dielectric constant κ": {"bar": "missed, with an error in a change of 37% (45% among films), against a bar of 15% and 90% for predicting no change", "least_change_taken_as_resolved": "57%"}, "Tauc gap": {"bar": "missed, with an error in a change of 23%, against a bar of 9% and 39% for predicting no change", "least_change_taken_as_resolved": "26%"}, "mean bond length": {"bar": "missed, with an error in a change of 2.7% among films, against a bar of 2% and 22% for predicting no change", "least_change_taken_as_resolved": "4%"}, "mean coordination number": {"bar": "missed, with an error in a change of 13% (15% among films), against a bar of 10% and 69% for predicting no change", "least_change_taken_as_resolved": "17%"}}}, "atoms_in_the_cell": {"Hf": 25, "O": 66, "Ta": 4, "Zr": 3}, "density_g_per_cm3": 8.838, "youngs_modulus_gpa": 121.285, "mean_coordination": 6.344, "mean_bond_length_angstrom": 2.088, "formation_energy_ev_per_atom": -3.628, "static_dielectric_constant": 18.835, "refractive_index": 2.103, "tauc_gap_ev": 5.231, "bulk_modulus_gpa": 123.241, "shear_modulus_gpa": 45.392, "electronic_dielectric_constant": 4.287, "hse06_gap_between_levels_at_gamma_ev": 5.304, "failures": [], "structure_from_the_learned_potential": {"cubic_cell_side_angstrom": 10.747, "positions_angstrom": {"Hf": [[1.406, 2.218, 3.604], [8.827, 3.12, 8.298], [8.528, 7.838, 5.122], [9.714, 8.645, 10.567], [4.374, 3.082, 5.73], [5.674, 9.01, 6.446], [8.485, 5.708, 2.839], [8.075, 3.513, 0.794], [3.191, 1.059, 0.377], [7.62, 10.603, 8.591], [0.704, 5.111, 4.873], [3.35, 6.387, 10.57], [2.978, 6.496, 6.815], [4.713, 1.125, 8.387], [4.806, 3.082, 2.269], [5.654, 3.874, 9.441], [8.258, 3.161, 4.842], [10.731, 6.657, 8.093], [6.797, 0.022, 0.922], [1.725, 8.783, 1.609], [4.289, 0.031, 3.402], [1.525, 1.752, 6.871], [6.317, 7.724, 1.871], [10.181, 1.094, 0.65], [1.266, 9.68, 5.221]], "O": [[4.213, 5.141, 9.374], [9.639, 6.986, 6.527], [0.32, 10.006, 0.785], [4.014, 4.902, 1.492], [7.618, 8.697, 0.505], [8.244, 1.256, 4.175], [8.899, 10.548, 10.234], [9.074, 7.025, 9.499], [2.25, 3.188, 8.29], [2.453, 6.793, 1.811], [0.213, 0.952, 5.345], [1.648, 10.516, 7.173], [7.569, 9.584, 5.484], [9.173, 10.431, 7.405], [6.96, 8.603, 8.412], [6.069, 3.463, 0.713], [0.274, 8.568, 8.997], [10.028, 9.335, 4.9], [7.678, 3.802, 2.865], [7.673, 4.375, 9.707], [5.135, 1.132, 1.594], [1.171, 5.465, 6.778], [6.592, 7.267, 5.891], [6.32, 3.665, 5.346], [4.318, 2.315, 10.024], [1.647, 8.11, 6.547], [3.592, 1.437, 6.725], [4.555, 5.229, 6.32], [5.925, 10.738, 9.95], [9.739, 2.791, 10.342], [1.583, 4.444, 3.079], [1.597, 4.877, 10.722], [1.734, 8.735, 3.563], [2.393, 0.505, 4.199], [10.381, 6.238, 3.57], [2.174, 6.742, 8.711], [5.898, 9.646, 2.375], [1.325, 1.828, 10.639], [4.269, 4.224, 3.9], [10.255, 3.552, 4.632], [5.02, 6.964, 3.246], [6.357, 5.808, 8.175], [8.163, 1.5, 1.251], [6.008, 0.075, 7.268], [5.301, 2.996, 7.656], [10.729, 1.652, 2.428], [2.909, 2.286, 2.114], [7.373, 6.058, 1.183], [4.589, 9.568, 4.924], [7.392, 1.878, 8.954], [4.074, 8.202, 7.484], [5.254, 7.258, 0.117], [8.176, 4.413, 6.913], [8.599, 1.975, 6.507], [2.545, 6.231, 4.749], [10.392, 4.74, 8.799], [7.946, 7.672, 3.179], [2.14, 3.153, 5.389], [9.663, 4.699, 1.424], [3.205, 0.025, 9.313], [2.652, 8.362, 10.525], [0.018, 7.485, 1.114], [7.966, 5.588, 4.787], [10.716, 2.247, 8.091], [3.118, 10.264, 1.696], [4.869, 1.833, 4.103]], "Ta": [[9.047, 0.261, 5.579], [3.586, 5.829, 3.169], [0.917, 3.456, 9.508], [6.591, 5.365, 6.323]], "Zr": [[7.044, 7.013, 9.637], [0.638, 5.593, 1.645], [2.269, 9.011, 8.523]]}}, "structure_relaxed_by_dft": {"cubic_cell_side_angstrom": 10.698, "positions_angstrom": {"Hf": [[1.436, 2.298, 3.62], [8.764, 3.102, 8.233], [8.572, 7.731, 4.998], [9.668, 8.618, 10.518], [4.393, 3.015, 5.68], [5.692, 8.942, 6.419], [8.375, 5.648, 2.776], [7.983, 3.517, 0.715], [3.168, 1.119, 0.383], [7.621, 10.536, 8.524], [0.57, 5.321, 5.009], [3.285, 6.337, 10.544], [3.047, 6.334, 6.982], [4.76, 1.131, 8.383], [4.857, 3.111, 2.251], [5.513, 3.986, 9.337], [8.245, 3.123, 4.778], [0.051, 6.663, 8.031], [6.767, 0.013, 0.884], [1.71, 8.752, 1.627], [4.247, 0.03, 3.38], [1.563, 1.742, 6.853], [6.212, 7.672, 1.832], [10.107, 1.117, 0.715], [1.321, 9.603, 5.233]], "O": [[3.988, 5.221, 9.063], [9.883, 6.69, 6.2], [0.222, 9.958, 0.918], [3.958, 4.892, 1.487], [7.552, 8.613, 0.472], [8.279, 1.229, 4.102], [8.81, 10.507, 10.231], [9.067, 7.028, 9.355], [2.247, 3.107, 8.312], [2.391, 6.753, 1.835], [0.232, 0.93, 5.345], [1.716, 10.448, 7.134], [7.608, 9.489, 5.432], [9.195, 10.362, 7.374], [6.95, 8.555, 8.347], [5.989, 3.536, 0.622], [0.279, 8.618, 8.98], [10.05, 9.24, 4.868], [7.49, 3.765, 2.8], [7.593, 4.394, 9.584], [5.105, 1.156, 1.545], [1.271, 5.331, 6.89], [6.684, 7.222, 5.893], [6.338, 3.603, 5.308], [4.282, 2.375, 9.955], [1.598, 7.999, 6.628], [3.634, 1.404, 6.728], [4.565, 5.145, 6.255], [5.884, 10.653, 9.877], [9.656, 2.776, 10.26], [1.545, 4.536, 3.187], [1.566, 4.816, 0.016], [1.859, 8.675, 3.585], [2.385, 0.526, 4.195], [10.22, 6.319, 3.512], [2.058, 6.772, 8.786], [5.811, 9.583, 2.3], [1.267, 1.798, 10.613], [4.264, 4.204, 3.883], [10.228, 3.643, 4.692], [4.942, 6.939, 3.228], [6.251, 5.805, 8.128], [8.085, 1.528, 1.247], [6.02, 0.065, 7.205], [5.34, 3.006, 7.617], [10.679, 1.768, 2.446], [2.908, 2.345, 2.129], [7.339, 6.012, 1.093], [4.593, 9.521, 4.905], [7.353, 1.843, 8.93], [4.073, 8.129, 7.459], [5.219, 7.101, 0.068], [8.159, 4.429, 6.879], [8.502, 1.94, 6.453], [2.542, 6.206, 4.871], [10.331, 4.756, 8.762], [7.819, 7.614, 3.134], [2.214, 3.093, 5.405], [9.591, 4.616, 1.447], [3.215, 0.053, 9.299], [2.686, 8.331, 10.551], [0.018, 7.431, 1.068], [7.903, 5.52, 4.716], [10.649, 2.262, 8.008], [3.046, 10.275, 1.687], [4.902, 1.801, 4.064]], "Ta": [[9.037, 0.227, 5.535], [3.484, 5.795, 3.23], [0.868, 3.433, 9.474], [6.568, 5.316, 6.28]], "Zr": [[7.051, 6.944, 9.589], [0.598, 5.562, 1.68], [2.283, 8.987, 8.506]]}}, "run_times": ["melt and quench on the learned potential PET-MAD-S 1.6 (with VASP's single points, to correct its pressure), 6 runs (98 to 102 atoms): 3,714 to 7,162 s each on 4 vCPUs (AMD EPYC, Intel Xeon).", "r²SCAN+rVV10 relaxation in VASP, 6 runs (98 to 102 atoms): 309 to 627 s each on 16 vCPUs (AMD EPYC, Intel Xeon).", "r²SCAN response to a field in VASP, 4 runs (98 to 102 atoms): 1,405 to 1,991 s each on 16 vCPUs (AMD EPYC).", "r²SCAN+rVV10 force constants in VASP, 4 runs (98 to 102 atoms): 580 to 1,027 s each on 16 vCPUs (AMD EPYC).", "r²SCAN+rVV10 elastic constants in VASP, with no result, 2 runs: 1,242 to 1,286 s each on 16 vCPUs (AMD EPYC).", "HSE06 levels in VASP, 4 runs (98 to 102 atoms): 283 to 346 s each on 16 vCPUs (AMD EPYC, Intel Xeon).", "r²SCAN optical spectrum in VASP, 4 runs (98 to 102 atoms): 587 to 921 s each on 16 vCPUs (AMD EPYC).", "r²SCAN+rVV10 elastic constants in VASP, 4 runs (98 to 102 atoms): 834 to 1,784 s each on 16 vCPUs (AMD EPYC)."]}